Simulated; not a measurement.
{"formula": "Y6RhS4", "space_group": "Cmcm", "property": "relaxed structure and formation energy", "method": {"name": "r²SCAN", "program": "dft", "known_error": "On compounds other than oxides and halides in our tests, it missed measured formation enthalpies by 0.06 eV per atom and volumes by 1.6% on average. Its competing phases and elements may have used any of our builds. Put on one zero, their energies agreed within 0.13 meV per atom in nine of ten, but about one magnetic run in fifty ended in another state."}, "notes": ["A learned potential took the relaxation's first steps, and DFT finished it. No distortion of lower symmetry was looked for, except any that an order of spins or orbitals brings, so the crystal may be unstable against one.", "The hull is built from a list of measured and predicted phases of these elements, in the same method. Most of those were relaxed by a learned potential and then loosely by DFT, which in a few left the potential's cell as it was.", "In our tests the cohesive energies of 22 transition metals missed by 0.4 eV per atom on average, and a compound carries its elements' errors in proportion.", "The states at the Fermi level are averaged over about 0.1 eV.", "A label such as Y1 counts that element's sites, in the structure's order.", "The formation energy is relative to hcp Y (ferromagnetic in r²SCAN, unlike the real metal; the moments lower that metal by about 40 meV per Y atom), fcc Rh and orthorhombic S₈.", "Our list of phases has no other structure of this formula, so none was compared."], "caution": "Some of these results are doubtful; see the notes after them.", "structure": {"cell": {"a": 3.839, "b": 12.903, "c": 20.159}, "sites": [["Y", "4a", 0, 0, 0], ["Y", "4c", 0, 0.1763, 0.25], ["Y", "8f", 0, 0.273, 0.5883], ["Y", "8f", 0, 0.4407, 0.1665], ["Rh", "4c", 0, 0.8309, 0.25], ["S", "8f", 0, 0.0856, 0.1236], ["S", "8f", 0, 0.36, 0.0384]], "relaxed_in": "r²SCAN", "before_relaxation": {"source": "a guess, made by putting other elements into another crystal's structure, and relaxing or resizing it with learned potentials", "space_group": "Cmcm", "cell": {"a": 3.847, "b": 12.891, "c": 20.195}, "sites": [["Y", "4a", 0, 0, 0], ["Y", "4c", 0, 0.1749, 0.25], ["Y", "8f", 0, 0.2713, 0.5898], ["Y", "8f", 0, 0.4419, 0.1668], ["Rh", "4c", 0, 0.832, 0.25], ["S", "8f", 0, 0.0864, 0.1232], ["S", "8f", 0, 0.3602, 0.0386]]}}, "values": {"formation_energy_eV_per_atom": -1.837, "energy_above_hull_meV_per_atom": 0, "cohesive_energy_eV_per_atom": 5.65, "band_gap_eV": 0.0, "states_at_fermi_level_per_eV_per_atom": 0.43, "unenhanced_sommerfeld_coefficient_mJ_per_K2_per_mol_of_atoms": 1.01, "density_g_per_cm3": 5.09, "volume_Å3_per_atom": 22.7, "magnetic_order": "ferromagnetic", "kind_of_order_is_decided_in_this_method": false, "net_moment_μB_per_formula_unit": 0.44, "dimensions_of_bonding": 3, "is_polar": false, "nearest_neighbours_Å": {"Y–S": 2.73, "Y–Rh": 2.77}, "neighbours": {"Y1": "6 S (2 at 2.73 and 4 at 2.75 Å) [YS₆ octahedron]", "Y2": "2 Rh at 2.77 Å and 2 S at 2.80 Å", "Y3": "5 S (2 at 2.74, 2 at 2.76 and 1 at 2.79 Å) and 1 Rh at 3.53 Å [YS₅ square pyramid]", "Y4": "3 S (1 at 2.78 and 2 at 2.82 Å), 2 Rh at 2.92 Å and 1 Y at 3.37 Å", "Rh": "8 Y (2 at 2.77, 4 at 2.92 and 2 at 3.53 Å)", "S1 and S2": "6 Y at 2.73 to 2.82 Å"}, "shortest_distances_of_other_pairs_Å": {"Rh–Rh": 3.84}, "lowest_mixture_of_other_formulas": [{"formula": "Y7RhS5", "space_group": "Cmcm", "share_of_atoms": 0.946, "formation_energy_eV_per_atom": -1.9, "structure_is_from": "Alexandria"}, {"formula": "Y5Rh3", "space_group": "P4/ncc", "share_of_atoms": 0.029, "formation_energy_eV_per_atom": -0.737, "structure_is_by_analogy": true}, {"formula": "Y5Rh2", "space_group": "C2/c", "share_of_atoms": 0.025, "formation_energy_eV_per_atom": -0.586, "structure_is_by_analogy": true}], "energy_above_that_mixture_meV_per_atom": -5}, "notes_on_the_results": {"notes": ["Through its 2 to 6 S, each Y shares edges with 0 to 12 Y, and corners with 6 to 10 Y (Y–S–Y 84 to 179°). That count leaves out Rh.", "The relaxed crystal is itself among the listed phases, one built by analogy with a form of Y₆AuS₄.", "The magnetic order is undecided, since no order with opposed spins was tried. DFT often gives a metal weak moments that the real one lacks, so this one's may not be real."]}, "run_times": {"relaxation_and_ground_state": ["The learned potential PET-MAD, first guess at the structure, which DFT may not use (22 atoms): 13 s on 4 vCPUs (AMD EPYC).", "r²SCAN single point (22 atoms, 24 k-points, spin-polarised): 52 s on 4 vCPUs (AMD EPYC).", "r²SCAN single point, 4 runs (22 atoms): from 9 s (96 k-points, light settings) to 85 s (216 k-points, spin-polarised) on 16 vCPUs (AMD EPYC), summing to 2.3 min.", "r²SCAN relaxation (22 atoms, 80 k-points, spin-polarised, 5 steps): 60 s on 16 vCPUs (AMD EPYC).", "r²SCAN single point with band energies (22 atoms, 216 k-points, bands at 112 k-points, spin-polarised): 65 s on 16 vCPUs (AMD EPYC).", "Together these used 75 vCPU-minutes."]}}